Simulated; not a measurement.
{"defect": "Si in place of C (an antisite)", "place": "5.8 Å into the 4H-SiC from interface 2, the C face, (000-1), of 4H-SiC under Al₂O₃", "stack": "Al₂O₃ on 4H-SiC(0001)", "series": ["Si on the C site of 4H-SiC in a stack of Al₂O₃ on 4H-SiC(0001), by its depth at interface 2, the C face, (000-1), of 4H-SiC under Al₂O₃"], "model": "The clean cell has 285 atoms and is 11.1 × 11.1 Å in the plane. It repeats 12 Å of 4H-SiC and 12 Å of amorphous Al₂O₃, with no vacuum. The cell is a periodic stack of 12 Å of 4H-SiC(0001), at its own r²SCAN lattice in the plane, and 12 Å of amorphous Al₂O₃, of about 3.1 g/cm³. The channel's two faces have 13 Si–O, 7 C–Al, 6 C–O, 2 C–H and 2 Si–H bonds. The film has just enough oxygen to close every shell. The learned potentials NEP89 and PET-MAD melted the film and cooled it over about 90 ps, with restraints that kept the faces' chosen bonds, the layers and a small dipole, and kept it from crystallising. It was chosen from several such quenches for a clean gap and a weak field in the channel, in r²SCAN. r²SCAN made and undid 12 defects in it, to let it settle, and relaxed its atoms and its period. A real interface has many local structures, and this is only one model. The disorder of so small a cell leaves a built-in field of about 0.9 V/nm in the film, in HSE06, which shifts its levels with depth.", "method": "Plane-wave PAW DFT in our DFT code, with waves that fade out about a cutoff of 510 eV and end at 561, the one k-point (¼, ¼, ¼) and 0.01 eV of Gaussian smearing. The meta-GGA r²SCAN and the screened hybrid HSE06 each relaxed all the atoms, at a fixed lattice. The learned potential PET-MAD, which knows no charge, relaxed 50 starts near this site and proposed 8 forms. Rough neutral single points, and then the relaxed states' orbitals, suggested which charges could be stable with the Fermi level between about -0.2 and 3.1 eV on HSE06's scale below. No charge past ±4 was tried, nor past ±2 in a cell that differs from the clean one only by an O atom or an added H. r²SCAN relaxed the likeliest forms, and some that were built by rule, with the charge +4, +3, +2, +1 or 0. In each charge that it held, it also relaxed any new form among the lowest two that another learned potential found from those forms and 32 or more distortions. That search had two rounds, whose starts and forms are counted together, repeats included. The second had more and other distortions, and handed up to twice as many forms to r²SCAN. HSE06 relaxed the lowest of them and further starts, with the charge +2, +1 or 0. Each charge's lowest state was then solved again, in every functional, with a free spin and a search for lower electronic states. A charge counts only if it stays at the defect. Its periodic images are removed by this study's own solution of Komsa and Pasquarello's model, with a Gaussian charge and a fitted dipole between layers of calculated permittivity, lined up at the far atoms. As a check, HSE06 relaxed each state again in a cell of twice the area, without that search. A layer's band edges are calculated apart, in the same functional on a k-mesh, and lined up by the potential at its inner atoms. They are the bulk material's, and lack a thin layer's confinement, though a monolayer's are those of the lone sheet. A crystal's have r²SCAN's shift from spin–orbit coupling, which nothing else has, and a glass's lie in the tails of its bands. No energy has vibrations or temperature.", "known_errors": "Against 10 measured levels of dangling bonds at Si and SiC under SiO₂, HSE06 was 0.58 eV off on average (28% of the gap). That failed our check, as it did no better between like cases than predicting no change. On Si its +1/0 levels were on average 0.31 eV too low (28%), and its 0/−1 levels 0.13 eV too high (12%). On SiC those of a C adatom over a second-layer C, which may not be the measured centre, were 2.01 eV too high (62%). On the hollow site, which was tried afterwards, its +1/0 level was 0.43 eV too low (13%), and its 0/−1 level 0.92 eV too high (28%). Against 46 measured levels of main-group defects in bulk crystals, placed in the middle of such stacks' channels, HSE06 gave a value for 43, and was 0.13 eV off on average (7% of the gap). That missed our marks, but beat predicting no change between like cases. Against 24 measured levels of transition metals placed likewise, HSE06 was 0.18 eV off on average (13% of the gap). That passed our check. Against 9 measured levels in insulators, which are less surely assigned, HSE06 gave a value for 7, and was 0.54 eV off on average (8% of the insulator's calculated gap), mostly too low. That missed our marks, but beat predicting no change between like cases. Against 36 measured valence offsets at insulators, HSE06 was 0.73 eV off on average (36% of their size), mostly too low. That missed our marks, but beat predicting no change between like cases. HSE06's isotropic hyperfine couplings were a median of 22% from 9 measured ones. That missed our marks, but beat predicting no change between like cases. This stack's HSE06 barrier for holes from 4H-SiC into amorphous Al₂O₃, at its (0001) face, is 0.25 eV (14%) under one laboratory's measurement. This stack's HSE06 barrier for electrons from 4H-SiC into amorphous Al₂O₃, at its (0001) face, is 0.89 eV (57%) under one laboratory's measurement. A 4×4 k-mesh moved r²SCAN's formation energies of seven defects by up to 0.03 eV (about 1%) in a stack on Si that is 12 Å wide, and a Si vacancy's by 0.18 eV (about 5%) in one of 11 Å. The search for forms had one round unless the method says two, and it can miss a lower one, above all in a glass. After one round, a harder search put some charge over 0.1 eV lower in r²SCAN in 18 of 70 random defects, by 0.55 eV on average (19% of those formation energies) and up to 1.3. After two, a third round did so in 8 of 50 others, by 0.47 eV on average (23% of those formation energies) and up to 1.0. A state with fewer than two unpaired electrons had our DFT code's light search for lower electronic states, and its standard one lowered none of 180 such states. In 139 defects, VASP's r²SCAN levels on the same structures differed by 0.02 eV on average (0.8% of the first layer's HSE06 gap).", "notes": ["In HSE06 the conduction band of amorphous Al₂O₃ reaches into the gap of 4H-SiC, to 2.87 eV, so a level or a Fermi level over that lies in that band.", "At a level outside the gap of 4H-SiC, one of the two charges would in time give its carrier to those bands. It stays at the defect here, since this thin cell's gap is wider or its own atoms hold it."], "conventions": "Edges, levels and orbitals count from each functional's own valence edge of 4H-SiC, where that layer comes nearest to the defect. A formation energy has the Fermi level there, and exchanges atoms with Si and graphite. A solid element has its r²SCAN structure, a dense k-mesh, and no spin unless it's Cr, Mn, Fe, Co or Ni. Atoms keep their numbers in the clean stack. The near atoms' places count from the defect's centre, with z across the layers. Each is at its periodic image nearest that, so a bond may cross the cell's edge. An IAO charge is an atom's charge in our DFT code's intrinsic atomic orbitals. A distortion includes any shift of whole layers against each other, which so small a cell can exaggerate.", "the_site_in_the_clean_stack_in_HSE06": {"atoms": [{"atom": "C69", "bonds_angstrom": ["Si 1.886", "Si 1.886", "Si 1.890", "Si 1.910"], "bond_angles_degrees": [108.7, 108.7, 108.8, 109.9, 110.3, 110.4], "iao_charge": -1.06}]}, "band_edges_eV": {"HSE06": {"4H-SiC": {"valence": 0.0, "conduction": 3.13}, "amorphous Al₂O₃": {"valence": -2.57, "conduction": 2.87}}, "HISS": {"4H-SiC": {"valence": 0.0, "conduction": 3.67}, "amorphous Al₂O₃": {"valence": -2.9, "conduction": 3.61}}, "TASK": {"4H-SiC": {"valence": 0.0, "conduction": 2.96}, "amorphous Al₂O₃": {"valence": -2.39, "conduction": 3.73}}, "r²SCAN": {"4H-SiC": {"valence": 0.0, "conduction": 2.6}, "amorphous Al₂O₃": {"valence": -2.14, "conduction": 2.24}}, "G₀W₀ from HSE06, in the bulk crystal, on HSE06's scale, with no like correction to the defect's levels": {"known_error": "G₀W₀'s edges aren't shown to be better than the hybrids'. It has no vertex terms or vibrations, its gap of Si is 1.41 eV, or 26% over the 1.12 measured at room temperature, and a start from r²SCAN made seven crystals' gaps 6 to 15% narrower.", "4H-SiC": {"valence": -0.68, "conduction": 3.01}}}, "lowest held charges as the Fermi level rises through the gap of 4H-SiC": {"HSE06": ["+1", "0"], "HISS": ["+1", "0"], "TASK": ["+1", "0"], "r²SCAN": ["+1", "0"]}, "charge_transition_levels": [{"charges": "+2/+1", "eV": {"HSE06": -0.24, "HISS": -0.2, "TASK": -0.41, "r²SCAN": -0.3}, "against 4H-SiC": {"under the valence edge": ["HSE06", "HISS", "TASK", "r²SCAN"]}, "in_HSE06": {"both_charges_can_be_the_lowest": true, "mass_weighted_distortion_angstrom_root_u": 0.9, "from the edges of 4H-SiC, eV": {"over_valence": -0.24, "under_conduction": 3.37}, "from the edges of amorphous Al₂O₃, eV": {"over_valence": 2.33, "under_conduction": 3.11}, "at the fixed atoms of charge +2": {"vertical_level_eV": 0.04, "relaxation_energy_eV": 0.28}, "at the fixed atoms of charge +1": {"vertical_level_eV": -0.4, "relaxation_energy_eV": 0.16}, "eV in a cell of twice the area": -0.2}}, {"charges": "+1/0", "eV": {"HSE06": 0.32, "HISS": 0.47, "TASK": 0.08, "r²SCAN": 0.11}, "against 4H-SiC": {"in the gap": ["HSE06", "HISS", "TASK", "r²SCAN"]}, "in_HSE06": {"both_charges_can_be_the_lowest": true, "mass_weighted_distortion_angstrom_root_u": 1.0, "from the edges of 4H-SiC, eV": {"over_valence": 0.32, "under_conduction": 2.81}, "from the edges of amorphous Al₂O₃, eV": {"over_valence": 2.89, "under_conduction": 2.55}, "at the fixed atoms of charge +1": {"vertical_level_eV": 0.7, "relaxation_energy_eV": 0.38}, "at the fixed atoms of charge 0": {"vertical_level_eV": 0.03, "relaxation_energy_eV": 0.3}, "eV in a cell of twice the area": 0.34}}], "U = E(q+1) + E(q−1) − 2E(q), in eV, by q": {"+1": {"HSE06": 0.56, "HISS": 0.67, "TASK": 0.5, "r²SCAN": 0.41}}, "charge_states": [{"charge": "+2", "formation_energy_eV": {"HSE06": 3.82, "HISS": 3.75, "r²SCAN": 4.24}, "in_HSE06": {"net_spin_moment_mu_B": 0, "atoms": [{"atom": "Si286", "bonds_angstrom": {"Si54": 2.187, "Si83": 2.188, "Si87": 2.202, "Si84": 2.318}, "bond_angles_degrees": [102.0, 103.4, 110.4, 112.8, 113.2, 113.9], "iao_charge": -0.02}], "new_bonds_angstrom": {"Si54–Si286": 2.19, "Si83–Si286": 2.19, "Si84–Si286": 2.32, "Si87–Si286": 2.2}, "largest_move_of_a_host_atom_angstrom": {"within 5 Å": 0.37, "beyond": 0.07}, "localised_orbitals": [{"eV": -0.06, "spin": "both", "filling": 0.0, "share_on_the_near_atoms": 0.69, "largest_shares": {"Si286": 0.2, "Si84": 0.09, "C66": 0.07, "C73": 0.06}}], "included_correction_for_periodic_images_eV": 0.38, "near_atoms_angstrom": {"Si286": [0.03, -0.04, -0.06], "Si83": [-0.56, -1.96, 0.81], "Si87": [1.93, 0.65, 0.81], "Si54": [0.02, -0.02, -2.25], "Si84": [-1.49, 1.45, 0.86], "C73": [2.97, -0.72, 0.04], "C66": [-2.98, 0.73, 0.05], "C68": [0.83, -2.97, 0.03], "C70": [-0.84, 2.97, 0.05], "C39": [-1.31, 1.28, -2.56], "C65": [-2.2, -2.27, 0.05], "C74": [2.2, 2.29, 0.02], "C102": [1.72, 0.52, 2.64], "C98": [-0.45, -1.75, 2.65], "C99": [-1.3, 1.25, 2.65], "C38": [-0.46, -1.78, -2.65], "C42": [1.78, 0.51, -2.64]}}, "change of HSE06's formation energy in a cell of twice the area, eV": -0.05}, {"charge": "+1", "formation_energy_eV": {"HSE06": 3.59, "HISS": 3.55, "r²SCAN": 3.94}, "in_HSE06": {"net_spin_moment_mu_B": 1, "atoms": [{"atom": "Si286", "bonds_angstrom": {"Si83": 2.174, "Si87": 2.181, "Si54": 2.187, "Si84": 2.238}, "bond_angles_degrees": [104.7, 105.5, 109.2, 112.0, 112.3, 112.6], "iao_charge": -0.12}], "new_bonds_angstrom": {"Si54–Si286": 2.19, "Si83–Si286": 2.17, "Si84–Si286": 2.24, "Si87–Si286": 2.18}, "largest_move_of_a_host_atom_angstrom": {"within 5 Å": 0.34, "beyond": 0.07}, "hirshfeld_spins": {"Si286": 0.22, "Si84": 0.12, "C66": 0.07, "C70": 0.06}, "hyperfine_couplings_MHz": [{"atom": "Si286", "isotope": "Si-29", "isotropic": -3.3, "principal_values": [-98.0, 43.7, 44.3]}, {"atom": "Si84", "isotope": "Si-29", "isotropic": -5.5, "principal_values": [-49.5, 16.1, 17.0]}, {"atom": "C66", "isotope": "C-13", "isotropic": 14.8, "principal_values": [5.9, 6.2, 32.4]}, {"atom": "C73", "isotope": "C-13", "isotropic": 13.9, "principal_values": [6.6, 6.8, 28.1]}], "localised_orbitals": [{"eV": 0.52, "spin": "down", "filling": 0.0, "share_on_the_near_atoms": 0.74, "largest_shares": {"Si286": 0.23, "Si84": 0.12, "C66": 0.07, "C70": 0.06}}], "included_correction_for_periodic_images_eV": 0.09, "near_atoms_angstrom": {"Si286": [0.01, -0.02, -0.03], "Si87": [1.93, 0.61, 0.79], "Si83": [-0.52, -1.96, 0.8], "Si84": [-1.47, 1.43, 0.82], "Si54": [0.02, -0.01, -2.22], "C73": [3.01, -0.74, 0.05], "C66": [-3.02, 0.74, 0.05], "C68": [0.84, -3.0, 0.04], "C70": [-0.86, 3.0, 0.05], "C39": [-1.32, 1.28, -2.56], "C65": [-2.19, -2.27, 0.06], "C74": [2.19, 2.27, 0.03], "C102": [1.73, 0.51, 2.63], "C98": [-0.44, -1.76, 2.65], "C99": [-1.31, 1.25, 2.65], "C38": [-0.46, -1.77, -2.64], "C42": [1.78, 0.5, -2.63]}}, "change of HSE06's formation energy in a cell of twice the area, eV": -0.02}, {"charge": "0", "formation_energy_eV": {"HSE06": 3.91, "HISS": 4.01, "r²SCAN": 4.05}, "in_HSE06": {"net_spin_moment_mu_B": 0, "atoms": [{"atom": "Si286", "bonds_angstrom": {"Si87": 2.153, "Si83": 2.154, "Si84": 2.158, "Si54": 2.184}, "bond_angles_degrees": [107.6, 107.9, 107.9, 110.7, 111.1, 111.4], "iao_charge": -0.26}], "new_bonds_angstrom": {"Si54–Si286": 2.18, "Si83–Si286": 2.15, "Si84–Si286": 2.16, "Si87–Si286": 2.15}, "largest_move_of_a_host_atom_angstrom": {"within 5 Å": 0.3, "beyond": 0.07}, "localised_orbitals": [{"eV": 0.07, "spin": "both", "filling": 1.0, "share_on_the_near_atoms": 0.71, "largest_shares": {"Si286": 0.21, "Si83": 0.08, "Si87": 0.08, "C74": 0.06}}, {"eV": 0.21, "spin": "both", "filling": 1.0, "share_on_the_near_atoms": 0.62, "largest_shares": {"Si286": 0.16, "Si84": 0.07, "C66": 0.05, "C73": 0.05}}], "included_correction_for_periodic_images_eV": 0.0, "near_atoms_angstrom": {"Si286": [0.0, 0.0, 0.0], "Si87": [1.93, 0.55, 0.77], "Si83": [-0.48, -1.95, 0.78], "Si84": [-1.45, 1.4, 0.78], "Si54": [0.01, 0.0, -2.18], "C65": [-2.17, -2.25, 0.06], "C74": [2.18, 2.25, 0.03], "C68": [0.86, -3.03, 0.04], "C73": [3.06, -0.75, 0.05], "C39": [-1.32, 1.28, -2.56], "C70": [-0.88, 3.03, 0.05], "C66": [-3.06, 0.77, 0.06], "C102": [1.74, 0.5, 2.63], "C38": [-0.46, -1.77, -2.63], "C98": [-0.43, -1.76, 2.64], "C42": [1.78, 0.5, -2.62], "C99": [-1.32, 1.26, 2.65]}}, "change of HSE06's formation energy in a cell of twice the area, eV": 0.0}], "to_add_to_HSE06's_formation_energies_eV": {"with Si from 4H-SiC that is in equilibrium with the element C": 0.55, "with C from 4H-SiC that is in equilibrium with the element Si": -0.55}, "charges_tried_and_not_held": {"r²SCAN": {"+4": "a hole lay in the stack's own filled states, wholly or in part", "+3": "a hole lay in the stack's own filled states, wholly or in part"}}, "agreement_of_the_functionals": {"formation_energies_of_one_sign": "3 of 3"}, "run_times": ["r²SCAN relaxation in our DFT code, 19 runs (285 atoms): 49 to 519 s each on 16 vCPUs (AMD EPYC, AMD EPYC 9755, Intel Xeon, Intel Xeon 6975P-C, Intel Xeon Platinum 8488C).", "search of the defect's forms with the learned potential PET-MAD, 2 runs (285 atoms): 444 to 641 s each on 16 vCPUs (AMD EPYC).", "r²SCAN single point with a search for lower states in our DFT code, 4 runs (285 atoms): 80 to 560 s each on 16 vCPUs (AMD EPYC, Intel Xeon).", "r²SCAN rough single points on the proposed forms in our DFT code, 2 runs (285 atoms): 97 to 126 s each on 16 vCPUs (Intel Xeon).", "relaxations with a learned potential, and not DFT, 6 runs (285 atoms): 6 to 18 s each on one shared H100.", "HSE06 relaxation in our DFT code, 4 runs (285 atoms): 221 to 1,267 s each on 16 vCPUs (AMD EPYC, Intel Xeon).", "HSE06 single point with a search for lower states in our DFT code (285 atoms): 33 s on one H200.", "HSE06 single point with a search for lower states in our DFT code, 7 runs (285 atoms): 717 to 2,863 s each on 32 vCPUs (AMD EPYC, AMD EPYC 9755, Intel Xeon).", "HISS single point with a search for lower states in our DFT code, 3 runs (285 atoms): 635 to 2,482 s each on 32 vCPUs (AMD EPYC, Intel Xeon).", "HISS single point with a search for lower states in our DFT code (285 atoms): 75 s on one H200.", "TASK single point with a search for lower states in our DFT code, 4 runs (285 atoms): 85 to 524 s each on 16 vCPUs (AMD EPYC, Intel Xeon).", "HSE06 relaxation in our DFT code, 2 runs (570 atoms): 29 to 129 s each on one H100.", "HSE06 relaxation in our DFT code, 2 runs (570 atoms): 838 to 1,673 s each on 32 vCPUs (AMD EPYC)."]}